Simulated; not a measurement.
{"material": "amorphous HfSiO₄ on monolayer WSe₂", "family": "amorphous insulators on monolayer channels", "design": {"channel": "WSe2", "host": "Hf", "guest": "Si", "share": 0.5, "nitrogen": 0}, "what": "band alignment of amorphous HfSiO₄ and monolayer WSe₂, as the mean of 16 stacks", "method": "A stack is periodic, with one perfect trigonal prismatic sheet of 12 formula units between the two faces of a film of the insulator. The film was melted and quenched alone by the learned potential PET-MAD, with every mass set to 25 u, and four hydrogens on each face, which extra anions balance (two H₂O in an oxide). Restraints kept it within 21 Å, the anions apart, and each hydrogen on an anion near its face. That potential, with D3's dispersion, laid the sheet on the film and set the stack's height. Then r²SCAN+rVV10 relaxed its atoms for up to about eight steps at Γ, and r²SCAN at one other k-point lined up the sheet and the film's middle by the potentials at their atoms. The insulator's edges are medians over 6 cells of the glass alone, which PET-MAD quenched and r²SCAN relaxed. They are from PBE0 with 1/ε∞ of exact exchange, in one snapshot of PET-MAD's zero-point and 300 K vibrations. The sheet is cut from the 2H crystal, as r²SCAN+rVV10 relaxes that. Its edges are the free sheet's in HSE06, each moved as spin–orbit coupling moves r²SCAN's. The code is our DFT code, but for the crystal, the spin–orbit shifts and the glass's ε∞, which are VASP's. The optical permittivity is from r²SCAN in VASP.", "check_against_measurements": {"summary": "This method failed its check, against 20 barriers for holes by photoemission on MoS₂ and WS₂ of one or more layers. A change of insulator was 1.31 eV off (root mean square), where 0.5 was allowed and predicting no change gives 1.28. The values were 1.0 eV off, and the worst, one each of TiO₂ and ZnO, 2.5 eV. Three changes of channel on silica were 0.95 eV off, against 0.57. Six conduction edges by internal photoemission were from 0.4 eV too low to 1.4 eV too high. These figures are from before hydrogen was tethered to the anions in the melt. The channel's gap, which the barrier for electrons subtracts, is unchecked, as are the density, the permittivity and the bonds.", "properties": {}}, "caveats": ["The barriers rest on the dipoles of the film's faces, which the potential and the assumed amount of hydrogen set, and the standard errors leave that out. The potential feels no long-range field, and nothing keeps a film unpolarised. So a stack's barriers are for the film's middle, between faces whose own can differ by 2 eV. An insulator that is grown on a sheet may meet it quite differently, and its screening of the sheet's gap isn't included.", "A stack has a gap if r²SCAN gives it over 0.3 eV at its one k-point. The others are averaged in, and the mean is unsound if they are the majority.", "By our own rule, a cell is partly crystallised if its cations' strongest Bragg peak is over half a perfect crystal's. Glassy ones have 0.15 to 0.4 of it, and some lie between.", "The hybrid's gaps of these glasses can miss those of real films by about 2 eV either way. Silica's is 9.9 eV against a measured 8.9 (Afanas'ev and Stesmans, 2000).", "The quick quench leaves defects in some films, such as molecules of water, or silicon with under four anions."], "against_photoemission": "This very pair wasn't compared. In the check's SiO₂ on multilayer WSe₂, the insulator's conduction edge over the channel's valence edge is 0.41 eV below one group's measured value. This design may miss by another amount.", "percent_of_stacks_with_a_gap": 100.0, "channel_gap_ev": 1.763, "values": {"electron_barrier_ev": 1.395, "hole_barrier_ev": 4.403, "insulator_gap_ev": 7.56, "density_g_cm3": 5.17, "optical_permittivity": 2.932}, "standard_errors_of_sampling": {"electron_barrier_ev": 0.157, "hole_barrier_ev": 0.096, "insulator_gap_ev": 0.157, "density_g_cm3": 0.079, "optical_permittivity": 0.036}, "standard_deviation_between_stacks_ev": 0.307, "with_the_glass_edges_from": {"r2scan": {"electron_barrier_ev": 0.468, "hole_barrier_ev": 2.82}, "hse06": {"electron_barrier_ev": 0.834, "hole_barrier_ev": 3.583}, "dielectric_dependent_pbe0_at_rest": {"electron_barrier_ev": 1.491, "hole_barrier_ev": 4.543}}, "partly_crystallised_but_counted_with_the_rest": {"stacks": "0 of 16", "cells_of_the_glass": "0 of 6"}, "estimate_for_four_sheets": {"how": "No such stack was calculated. Four free sheets' edges are placed by the potentials at their outermost sheet's atoms, in the monolayer's line-up. They are from a 6×6 k-mesh, which can widen the gap by about 0.1 eV.", "electron_barrier_ev": 1.511, "hole_barrier_ev": 4.46, "channel_gap_ev": 1.59}, "definitions": "The barrier for holes is the channel's valence edge less the insulator's, and that for electrons is the insulator's conduction edge less the channel's. By our own rule, the glass's valence edge passes over one filled level for every 20 anions, which in oxides usually puts it 0.2 to 0.7 eV under the highest, and with nitrogen can put it further. Its conduction edge passes over up to as many empty levels that are spread over fewer than ten atoms.", "run_times": ["r²SCAN and HSE06 on the channel in our DFT code, 2 runs (3 to 12 atoms): 24 to 45 s each on 16 vCPUs (AMD EPYC, Intel Xeon).", "melt, quench and vibrations of the glass with PET-MAD, 6 runs (108 atoms): 848 to 2,033 s each on 4 vCPUs (AMD EPYC, Intel Xeon).", "r²SCAN relaxation of the glass in our DFT code, 6 runs (108 atoms): 125 to 521 s each on 16 vCPUs (AMD EPYC, Intel Xeon).", "levels of the glass in our DFT code, once with HSE06 and twice with dielectric-dependent PBE0, 6 runs (108 atoms): 339 to 556 s each on 16 vCPUs (AMD EPYC).", "melt and quench of the film with PET-MAD, 16 runs (138 atoms): 853 to 2,186 s each on 4 vCPUs (AMD EPYC, Intel Xeon).", "relaxation of the sheet on the film with PET-MAD and D3, 16 runs (174 atoms): 344 to 822 s each on 4 vCPUs (AMD EPYC).", "r²SCAN+rVV10 relaxation of the stack in our DFT code, 16 runs (174 atoms): 112 to 174 s each on 16 vCPUs (AMD EPYC)."]}